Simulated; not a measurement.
{"series": "Wet etching of Si(NH₂)₃–NH₂, with 1 further water molecule", "what_changes": "the etchant", "about": "These values are gathered from the members' own records, and the series may have further members that aren't given here. A pair of members is compared in the methods that have both. The methods disagree on it if two put it in opposite orders, each by more than any stated margin, and it's otherwise too close to tell if one is within that margin. Signs are counted likewise. A percentage is null where the mean size is within the margin. Agreement between methods doesn't show that they're right.", "quantities": [{"quantity": "the free-energy barrier at 25 °C, in kJ/mol, as the largest rise from the separate reactants, their complex or an intermediate", "methods_and_checks": ["Each cluster is a free molecule, whose name gives the bond that breaks after a dash, or as atoms 1 and 2 of its SMILES, and one step's rate isn't a film's etch rate. The functionals' values are def2-TZVPD single points by PySCF 2.15.1, in SMD water unless another continuum is named, on B3LYP-D4's structures, which a learned potential proposed, and with B3LYP-D4's vibrations. Any CCSD(T) is Psi4 1.11's DLPNO, with MP2's correction to the basis limit and ωB97M-V's solvation. The separate reactants are the cluster alone, and the etchant with its waters, each at 1 mol/L but for water, which is pure. Every method's barrier is along the path whose top is the lowest found by ωB97M-V, though it may start from a minimum beside that path, and every method's highest free energy is on that same path, which needn't be the lowest by the other methods. These calculations missed their check against measurements. ωB97M-V's barriers are 13 kJ/mol (17%) off on average for molecules in water, and order 49 of 53 clearly different pairs rightly, but its differences are about as far off as the measured ones are large. Against films' etch rates it's 27 kJ/mol (30%) off for Si, Ge and their compounds, and 44 (54%) too low for metals' oxides. It orders only 24 of 35 clear pairs of films rightly, and wrongly makes nitride faster than silica in dilute HF, and Ge slower than Si in H₂O₂.", {"for": ["OH⁻", "H₃O⁺ (hydrolysis)", "F⁻", "HF₂⁻"], "about": "The continuum alone hydrates a small ion too weakly, so with few waters the separate reactants lie too high, by tens of kJ/mol where there are none, and the levels above them are too low. The barrier can still be much higher, with so little water to carry a proton or hydrate the group that leaves."}, {"for": ["OH⁻", "H₃O⁺ (hydrolysis)"], "about": "Water's own path also runs in such a bath, so a barrier above water's doesn't mean that this etchant slows the step."}], "members": [{"member": "water", "note": "Associative.", "ωB97M-V": 89.7, "PBE0-D3(BJ)": 83.7, "r²SCAN-D4": 75.8, "LC-ωPBE-D3(BJ)": 87.2, "CCSD(T)": 98.2, "ωB97M-V in C-PCM": 95.3}, {"member": "OH⁻", "note": "Associative. Its record lists a doubt.", "ωB97M-V": 61.7, "PBE0-D3(BJ)": 67.8, "r²SCAN-D4": 61.0, "LC-ωPBE-D3(BJ)": 70.2, "CCSD(T)": 63.1, "ωB97M-V in C-PCM": 49.9}, {"member": "H₃O⁺ (hydrolysis)", "note": "Associative.", "ωB97M-V": 32.7, "PBE0-D3(BJ)": 35.6, "r²SCAN-D4": 35.8, "LC-ωPBE-D3(BJ)": 38.4, "CCSD(T)": 37.7, "ωB97M-V in C-PCM": 30.7}, {"member": "HF", "note": "Associative.", "ωB97M-V": 15.5, "PBE0-D3(BJ)": 23.1, "r²SCAN-D4": 18.4, "LC-ωPBE-D3(BJ)": 21.5, "CCSD(T)": 20.8, "ωB97M-V in C-PCM": 22.2}, {"member": "F⁻", "note": "Associative.", "ωB97M-V": 54.5, "PBE0-D3(BJ)": 64.4, "r²SCAN-D4": 54.2, "LC-ωPBE-D3(BJ)": 69.7, "CCSD(T)": 54.7, "ωB97M-V in C-PCM": 71.1}, {"member": "HF₂⁻", "note": "Associative.", "ωB97M-V": 56.4, "PBE0-D3(BJ)": 61.2, "r²SCAN-D4": 51.6, "LC-ωPBE-D3(BJ)": 59.8, "CCSD(T)": 63.4, "ωB97M-V in C-PCM": 66.7}, {"member": "H₃PO₄", "note": "Associative.", "ωB97M-V": 37.6, "PBE0-D3(BJ)": 43.6, "r²SCAN-D4": 43.5, "LC-ωPBE-D3(BJ)": 45.5, "CCSD(T)": 41.1, "ωB97M-V in C-PCM": 27.5}], "agreement": {"margin": 4.0, "all methods": {"on_each_member's_sign": {"agree": 7, "disagree": 0}, "on_each_pair's_order": {"agree": 17, "disagree": 3, "too_close_to_tell": 1}}, "PBE0-D3(BJ) against ωB97M-V": {"on_each_member's_sign": {"agree": 7, "disagree": 0}, "on_each_pair's_order": {"agree": 19, "disagree": 0, "too_close_to_tell": 2}, "mean_difference": 4.47, "mean_absolute_difference_as_percent_of_the_mean_size": 12.4, "mean_absolute_difference_in_changes_between_members_as_percent_of_their_mean_size": 19.5}, "r²SCAN-D4 against ωB97M-V": {"on_each_member's_sign": {"agree": 7, "disagree": 0}, "on_each_pair's_order": {"agree": 20, "disagree": 0, "too_close_to_tell": 1}, "mean_difference": -1.11, "mean_absolute_difference_as_percent_of_the_mean_size": 9.1, "mean_absolute_difference_in_changes_between_members_as_percent_of_their_mean_size": 26.3}, "LC-ωPBE-D3(BJ) against ωB97M-V": {"on_each_member's_sign": {"agree": 7, "disagree": 0}, "on_each_pair's_order": {"agree": 19, "disagree": 0, "too_close_to_tell": 2}, "mean_difference": 6.31, "mean_absolute_difference_as_percent_of_the_mean_size": 14.1, "mean_absolute_difference_in_changes_between_members_as_percent_of_their_mean_size": 21.9}, "CCSD(T) against ωB97M-V": {"on_each_member's_sign": {"agree": 7, "disagree": 0}, "on_each_pair's_order": {"agree": 18, "disagree": 0, "too_close_to_tell": 3}, "mean_difference": 4.41, "mean_absolute_difference_as_percent_of_the_mean_size": 8.9, "mean_absolute_difference_in_changes_between_members_as_percent_of_their_mean_size": 12.7}, "ωB97M-V in C-PCM against ωB97M-V": {"on_each_member's_sign": {"agree": 7, "disagree": 0}, "on_each_pair's_order": {"agree": 17, "disagree": 2, "too_close_to_tell": 2}, "mean_difference": 2.19, "mean_absolute_difference_as_percent_of_the_mean_size": 18.1, "mean_absolute_difference_in_changes_between_members_as_percent_of_their_mean_size": 45.0}}}, {"quantity": "the path's highest free energy above the separate reactants at 25 °C, in kJ/mol", "methods_and_checks": ["Each cluster is a free molecule, whose name gives the bond that breaks after a dash, or as atoms 1 and 2 of its SMILES, and one step's rate isn't a film's etch rate. The functionals' values are def2-TZVPD single points by PySCF 2.15.1, in SMD water unless another continuum is named, on B3LYP-D4's structures, which a learned potential proposed, and with B3LYP-D4's vibrations. Any CCSD(T) is Psi4 1.11's DLPNO, with MP2's correction to the basis limit and ωB97M-V's solvation. The separate reactants are the cluster alone, and the etchant with its waters, each at 1 mol/L but for water, which is pure. Every method's barrier is along the path whose top is the lowest found by ωB97M-V, though it may start from a minimum beside that path, and every method's highest free energy is on that same path, which needn't be the lowest by the other methods. These calculations missed their check against measurements. ωB97M-V's barriers are 13 kJ/mol (17%) off on average for molecules in water, and order 49 of 53 clearly different pairs rightly, but its differences are about as far off as the measured ones are large. Against films' etch rates it's 27 kJ/mol (30%) off for Si, Ge and their compounds, and 44 (54%) too low for metals' oxides. It orders only 24 of 35 clear pairs of films rightly, and wrongly makes nitride faster than silica in dilute HF, and Ge slower than Si in H₂O₂.", {"for": ["OH⁻", "H₃O⁺ (hydrolysis)", "F⁻", "HF₂⁻"], "about": "The continuum alone hydrates a small ion too weakly, so with few waters the separate reactants lie too high, by tens of kJ/mol where there are none, and the levels above them are too low. The barrier can still be much higher, with so little water to carry a proton or hydrate the group that leaves."}, {"for": ["OH⁻", "H₃O⁺ (hydrolysis)"], "about": "Water's own path also runs in such a bath, so a barrier above water's doesn't mean that this etchant slows the step."}], "members": [{"member": "water", "ωB97M-V": 89.7, "PBE0-D3(BJ)": 83.7, "r²SCAN-D4": 75.8, "LC-ωPBE-D3(BJ)": 87.2, "CCSD(T)": 98.2, "ωB97M-V in C-PCM": 95.3}, {"member": "OH⁻", "ωB97M-V": 61.7, "PBE0-D3(BJ)": 67.8, "r²SCAN-D4": 61.0, "LC-ωPBE-D3(BJ)": 70.2, "CCSD(T)": 63.1, "ωB97M-V in C-PCM": 49.9}, {"member": "H₃O⁺ (hydrolysis)", "ωB97M-V": -17.6, "PBE0-D3(BJ)": -25.7, "r²SCAN-D4": -24.4, "LC-ωPBE-D3(BJ)": -26.4, "CCSD(T)": -15.1, "ωB97M-V in C-PCM": -32.0}, {"member": "HF", "ωB97M-V": 13.7, "PBE0-D3(BJ)": 17.2, "r²SCAN-D4": 9.8, "LC-ωPBE-D3(BJ)": 13.8, "CCSD(T)": 20.8, "ωB97M-V in C-PCM": 22.2}, {"member": "F⁻", "ωB97M-V": 54.5, "PBE0-D3(BJ)": 64.4, "r²SCAN-D4": 54.2, "LC-ωPBE-D3(BJ)": 69.7, "CCSD(T)": 54.7, "ωB97M-V in C-PCM": 71.1}, {"member": "HF₂⁻", "ωB97M-V": 56.4, "PBE0-D3(BJ)": 61.2, "r²SCAN-D4": 51.6, "LC-ωPBE-D3(BJ)": 59.8, "CCSD(T)": 63.4, "ωB97M-V in C-PCM": 66.7}, {"member": "H₃PO₄", "ωB97M-V": -4.5, "PBE0-D3(BJ)": -13.4, "r²SCAN-D4": -13.0, "LC-ωPBE-D3(BJ)": -10.2, "CCSD(T)": -0.5, "ωB97M-V in C-PCM": 15.3}], "agreement": {"margin": 4.0, "all methods": {"on_each_member's_sign": {"agree": 6, "disagree": 1}, "on_each_pair's_order": {"agree": 18, "disagree": 3}}, "PBE0-D3(BJ) against ωB97M-V": {"on_each_member's_sign": {"agree": 7, "disagree": 0}, "on_each_pair's_order": {"agree": 19, "disagree": 0, "too_close_to_tell": 2}, "mean_difference": 0.186, "mean_absolute_difference_as_percent_of_the_mean_size": 15.9, "mean_absolute_difference_in_changes_between_members_as_percent_of_their_mean_size": 19.2}, "r²SCAN-D4 against ωB97M-V": {"on_each_member's_sign": {"agree": 7, "disagree": 0}, "on_each_pair's_order": {"agree": 20, "disagree": 0, "too_close_to_tell": 1}, "mean_difference": -5.56, "mean_absolute_difference_as_percent_of_the_mean_size": 13.0, "mean_absolute_difference_in_changes_between_members_as_percent_of_their_mean_size": 11.9}, "LC-ωPBE-D3(BJ) against ωB97M-V": {"on_each_member's_sign": {"agree": 7, "disagree": 0}, "on_each_pair's_order": {"agree": 19, "disagree": 0, "too_close_to_tell": 2}, "mean_difference": 1.46, "mean_absolute_difference_as_percent_of_the_mean_size": 14.8, "mean_absolute_difference_in_changes_between_members_as_percent_of_their_mean_size": 21.4}, "CCSD(T) against ωB97M-V": {"on_each_member's_sign": {"agree": 6, "disagree": 0, "too_close_to_tell": 1}, "on_each_pair's_order": {"agree": 19, "disagree": 0, "too_close_to_tell": 2}, "mean_difference": 4.39, "mean_absolute_difference_as_percent_of_the_mean_size": 10.3, "mean_absolute_difference_in_changes_between_members_as_percent_of_their_mean_size": 8.2}, "ωB97M-V in C-PCM against ωB97M-V": {"on_each_member's_sign": {"agree": 6, "disagree": 1}, "on_each_pair's_order": {"agree": 18, "disagree": 2, "too_close_to_tell": 1}, "mean_difference": 4.94, "mean_absolute_difference_as_percent_of_the_mean_size": 29.2, "mean_absolute_difference_in_changes_between_members_as_percent_of_their_mean_size": 33.0}}}, {"quantity": "the free energy of the whole reaction with the neutral reagent, between separate molecules with no explicit water at 25 °C, in kJ/mol", "methods_and_checks": ["Each cluster is a free molecule, whose name gives the bond that breaks after a dash, or as atoms 1 and 2 of its SMILES, and one step's rate isn't a film's etch rate. The functionals' values are def2-TZVPD single points by PySCF 2.15.1, in SMD water unless another continuum is named, on B3LYP-D4's structures, which a learned potential proposed, and with B3LYP-D4's vibrations. Any CCSD(T) is Psi4 1.11's DLPNO, with MP2's correction to the basis limit and ωB97M-V's solvation. The separate reactants are the cluster alone, and the etchant with its waters, each at 1 mol/L but for water, which is pure.", "Against eight measured equilibria, ωB97M-V's net reactions are 28 kJ/mol (109%) too favourable for the four in which HF replaces a borate's OH, and 6 (47%) off on average for the rest.", {"for": ["HF"], "about": "Against the NBS tables (Wagman et al., J. Phys. Chem. Ref. Data 11, Suppl. 2, 1982), ωB97M-V in SMD hydrates a lone HF 14 kJ/mol (43%) too weakly, and a water 4 kJ/mol (16%) too strongly, which by itself makes the side with HF too high."}], "members": [{"member": "water", "ωB97M-V": -51.2, "PBE0-D3(BJ)": -48.8, "r²SCAN-D4": -53.6, "LC-ωPBE-D3(BJ)": -48.7, "CCSD(T)": -50.5, "ωB97M-V in C-PCM": -54.9}, {"member": "HF", "ωB97M-V": -97.4, "PBE0-D3(BJ)": -93.3, "r²SCAN-D4": -100.8, "LC-ωPBE-D3(BJ)": -94.6, "CCSD(T)": -95.3, "ωB97M-V in C-PCM": -98.0}, {"member": "H₃PO₄", "note": "The form of N[Si](N)(N)OP(=O)(O)O that is used has NH₃(Si) and O(P) in place of the named form's NH₂(Si) and OH(P), since none was found that is clearly lower by ωB97M-V.", "ωB97M-V": -85.9, "PBE0-D3(BJ)": -88.6, "r²SCAN-D4": -91.3, "LC-ωPBE-D3(BJ)": -91.4, "CCSD(T)": -85.3, "ωB97M-V in C-PCM": -76.3}], "agreement": {"margin": 4.0, "all methods": {"on_each_member's_sign": {"agree": 3, "disagree": 0}, "on_each_pair's_order": {"agree": 2, "disagree": 0, "too_close_to_tell": 1}}, "PBE0-D3(BJ) against ωB97M-V": {"on_each_member's_sign": {"agree": 3, "disagree": 0}, "on_each_pair's_order": {"agree": 3, "disagree": 0}, "mean_difference": 1.27, "mean_absolute_difference_as_percent_of_the_mean_size": 3.9, "mean_absolute_difference_in_changes_between_members_as_percent_of_their_mean_size": 14.7}, "r²SCAN-D4 against ωB97M-V": {"on_each_member's_sign": {"agree": 3, "disagree": 0}, "on_each_pair's_order": {"agree": 3, "disagree": 0}, "mean_difference": -3.73, "mean_absolute_difference_as_percent_of_the_mean_size": 4.8, "mean_absolute_difference_in_changes_between_members_as_percent_of_their_mean_size": 6.5}, "LC-ωPBE-D3(BJ) against ωB97M-V": {"on_each_member's_sign": {"agree": 3, "disagree": 0}, "on_each_pair's_order": {"agree": 2, "disagree": 0, "too_close_to_tell": 1}, "mean_difference": -0.0667, "mean_absolute_difference_as_percent_of_the_mean_size": 4.6, "mean_absolute_difference_in_changes_between_members_as_percent_of_their_mean_size": 18.0}, "CCSD(T) against ωB97M-V": {"on_each_member's_sign": {"agree": 3, "disagree": 0}, "on_each_pair's_order": {"agree": 3, "disagree": 0}, "mean_difference": 1.13, "mean_absolute_difference_as_percent_of_the_mean_size": 1.4, "mean_absolute_difference_in_changes_between_members_as_percent_of_their_mean_size": 3.2}, "ωB97M-V in C-PCM against ωB97M-V": {"on_each_member's_sign": {"agree": 3, "disagree": 0}, "on_each_pair's_order": {"agree": 3, "disagree": 0}, "mean_difference": 1.77, "mean_absolute_difference_as_percent_of_the_mean_size": 5.9, "mean_absolute_difference_in_changes_between_members_as_percent_of_their_mean_size": 28.8}}}]}